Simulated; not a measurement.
{"formula": "Pd3PtIn4", "space_group": "R-3m", "property": "Bader charges", "method": {"name": "r²SCAN, with Bader's analysis of the density", "program": "our DFT code", "known_error": "In our tests on over 100 crystals, our DFT code's and VASP's mean charges of an element differed by 0.01 e in the median, and by about 0.3 e at most, in perchlorates, where our DFT code's match a calculation with all the electrons."}, "notes": ["Sites are numbered by element in the order of the structure's list, and are given only where an element's atoms differ by 0.05 e or more.", "A Bader charge is not an oxidation state: in a salt it's usually smaller, and in an alloy it also counts how the atoms share the space.", "Our own script averages the atoms' charges, and gives any maximum of the density on a bond between two like atoms of a non-metal or metalloid to those atoms.", "Electrons between the atoms, as in an electride, count as an atom's unless the density has a maximum there.", "The values leave out spin–orbit coupling."], "values": {"mean_charges_e": {"Pd": -0.58, "Pt": -1.08, "In": 0.7}, "charges_of_unlike_sites_e": {"Pd1": -0.62, "Pd2": -0.56}, "mean_basin_volumes_Å3": {"Pd": 18.3, "Pt": 21.6, "In": 15.9}}, "structure": {"cell": {"a": 4.621, "c": 22.713}, "sites": [["Pd", "3a", 0, 0, 0], ["Pd", "6c", 0, 0, 0.2527], ["Pt", "3b", 0, 0, 0.5], ["In", "6c", 0, 0, 0.1254], ["In", "6c", 0, 0, 0.3755]], "relaxed_in": "r²SCAN", "starting_structure": "a calculated one from the Alexandria database"}, "ground_state": {"method": "r²SCAN", "program": "our DFT code", "energy_above_hull_meV_per_atom": 42, "magnetic_order": "none"}, "notes_on_the_results": {"notes": ["The remaining notes are on the crystal's structure and ground state.", "Another structure of this formula, one from OQMD in space group R3, lies 17 meV per atom below the crystal."]}, "run_times": {"this_property": ["Our DFT code, r²SCAN single point with Bader charges (8 atoms, 784 k-points): 40 s on 4 vCPUs (Intel Xeon)."]}}